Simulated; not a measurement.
{"property": "migration barrier, by several methods", "host": "Sc2O3", "host_structure": "bixbyite", "defect": "interstitial Cl", "charge": 1, "unpaired_electrons": 0, "definition": "The highest point of the lowest path that was found on which the guest can travel without end in at least one direction, counted from the defect's lowest form (a form is a relaxed local minimum), at a fixed charge and spin. As for diffusion in equilibrium, the path needn't pass through that form, though a guest that starts there has to get out of it first. The guest may take a host atom's site while that atom stays beside it (within 3.3 Å for the lowest form, unless the path has a lower one, and about 4.7 Å on the way, or 0.3 Å more in the larger cell). It leaves out the energy to form the defect, and any trapping at others. That path is r²SCAN's, for travel in all three dimensions. A rough first look in r²SCAN tried the charges +1 and −1. This one was taken as the lowest of those over part of the gap. It needn't be the stable one at a given Fermi level.", "in_every_method": "The structures are r²SCAN's, in fixed supercells on the host's r²SCAN lattice, and the other methods' values are at those. A method shares the doubts of those that it builds on. There is no zero-point, thermal or spin–orbit term, and the two functionals have no added dispersion term. The values are for supercells with no spin polarisation, and a state with opposite moments on two parts of the defect can be lower. A charged cell has a uniform background, and no correction, which would nearly cancel in a barrier.", "check_against_measurements": "The only measured barriers of interstitials in oxides were of H, Li and He in TiO₂, SnO₂ and In₂O₃. The methods agreed far better with each other than with those. The search can miss a lower form or path, which no later method would mend, and a measured barrier can include trapping or be along a harder direction.", "methods": [{"method": "r²SCAN", "program": "dft", "how": "Plane-wave PAW DFT, on the host's r²SCAN lattice, with the supercell fixed and all atoms free. Forms were relaxed from many starts and joined by climbing-image elastic bands, in r²SCAN at 420 eV, in 80 sites with one mean-value k-point. The search then went on from its low forms and hops in 320 sites with the Γ point. In all it took 208 relaxations and 186 bands in r²SCAN. r²SCAN's barrier is from single points on the deciding structures, at 520 eV with one mean-value k-point. Those runs were made earlier, and aren't among the times below.", "known_error": "It missed 5 measured barriers in oxides by 0.42 eV on average (at worst 1.16 too low).", "barrier_eV": 1.79}, {"method": "HSE06", "program": "dft", "how": "r²SCAN's value, plus the change from r²SCAN to HSE06 in self-consistent single points, in 80 sites at 520 eV with one mean-value k-point.", "known_error": "It missed 5 measured barriers in oxides by 0.44 eV on average (at worst 1.17 too low).", "doubts": ["Some of these results are doubtful; see the notes after them."], "barrier_eV": 2.18, "notes_on_the_results": {"doubts": ["In earlier runs, with structures that HSE06 relaxed itself, its barrier was 2.03 eV, so r²SCAN's may not suit this or the later methods."]}}, {"method": "RPA+ on r²SCAN's orbitals", "program": "dft", "how": "r²SCAN's value, plus the change from r²SCAN to exact exchange with random-phase correlation and a local short-range correction, evaluated once on r²SCAN's orbitals. That is for the whole cell of 80 sites at 500 eV, without the cores' correlation, at the one k-point (½, ½, 0).", "known_error": "It missed 5 measured barriers in oxides by 0.47 eV on average (at worst 1.16 too low). Another k-point moved its change by up to 0.24 eV in a test with a small gap, and by 0.03 or less in four others.", "barrier_eV": 1.87, "each_run_with_its_scf": ["16.0 minutes on 32 vCPUs, with 20 GiB", "17.4 minutes on 32 vCPUs, with 20 GiB"]}, {"method": "RPA+ on HSE06's orbitals", "program": "dft", "how": "HSE06's value, plus the change from HSE06 to exact exchange with random-phase correlation and a local short-range correction, evaluated once on HSE06's orbitals. That is for the whole cell of 80 sites at 500 eV, without the cores' correlation, at the one k-point (½, ½, 0).", "known_error": "It missed 5 measured barriers in oxides by 0.47 eV on average (at worst 1.16 too low). Other k-points moved its change by up to 0.05 eV in five hops in Si and Ge.", "barrier_eV": 1.94, "each_run_with_its_scf": ["17.0 minutes on 32 vCPUs, with 22 GiB", "18.1 minutes on 32 vCPUs, with 22 GiB"]}, {"method": "CCSD(T) embedded in RPA+", "program": "dft", "how": "The value in RPA+ on HSE06's orbitals, plus the change when coupled cluster with singles, doubles and perturbative triples replaces it for 70 electrons on and around 1 Cl, 3 O and 5 Sc, in the same cell and at the same k-point. It keeps about 8 to 11 virtual natural orbitals for each occupied one, with an MP2 correction for more. The rest of the crystal stays in RPA+.", "known_error": "It missed 5 measured barriers in oxides by 0.46 eV on average (at worst 1.13 too low). A larger region or more virtual orbitals moved it by up to 0.03 eV in five simple closed-shell hops.", "barrier_eV": 2.07, "each_run_with_its_scf_and_rpa": ["55.0 minutes on 32 vCPUs, with 42 GiB", "62.3 minutes on 32 vCPUs, with 42 GiB"]}], "warnings_in_those_runs": {"correlation_precision": "With these settings, the correlated method runs partly below double precision."}, "structures": {"about": "r²SCAN's places in the smaller cell, in Å, of the atoms near the change, at the minimum and then at the saddle, where like atoms are paired by nearness. The saddle needn't lie beside the minimum, so the arrows needn't show a single hop, and an atom's periodic image may be nearer to the guest than the place that is shown. A star marks CCSD(T)'s region.", "unit_cell_ang": [[9.835, 0.0, 0.0], [0.0, 9.835, 0.0], [0.0, 0.0, 9.835]], "supercell_ang": [[0.0, 9.835, 0.0], [9.835, 0.0, 0.0], [0.0, 0.0, -9.835]], "atoms": ["Cl* 0.00 0.00 0.00 → 0.00 -0.11 0.27", "O* -2.28 -0.10 -1.54 → -0.21 1.35 -1.07", "O* -3.12 -0.02 -0.35 → -2.69 -0.17 -0.62", "O* 0.33 2.12 -2.77 → 0.33 2.15 -2.78", "Sc* 1.45 0.67 -1.88 → 1.50 0.61 -1.82", "Sc* -1.05 -1.75 -1.55 → -1.24 -1.57 -1.41", "Sc* -3.70 1.39 -1.75 → -3.69 1.32 -1.69", "Sc* -1.82 1.17 0.95 → -1.83 1.21 0.82", "Sc* 1.49 -1.71 0.82 → 1.57 -1.81 0.78", "Sc -1.21 3.42 -2.04 → -1.23 3.41 -2.00", "O -0.01 -0.59 -2.86 → -0.04 -0.61 -2.82", "O 2.21 2.12 -0.64 → 2.29 2.11 -0.64", "O -0.13 2.07 1.75 → -0.13 2.08 1.76", "O -2.33 2.56 -0.50 → -2.45 2.64 -0.51", "O -4.63 -0.20 -2.77 → -4.57 -0.22 -2.76", "O -2.36 2.10 -3.26 → -2.36 2.01 -3.19", "O 2.69 -0.58 -0.54 → 2.69 -0.60 -0.56", "O -2.23 -2.54 -2.92 → -2.26 -2.46 -2.87", "O 0.42 -2.84 -0.60 → 0.35 -2.79 -0.64", "O -0.07 -2.45 2.06 → -0.03 -2.44 2.03", "O 2.24 -0.28 2.18 → 2.25 -0.31 2.17", "O -2.28 -0.52 2.12 → -2.29 -0.50 2.08", "O -2.32 -2.82 -0.21 → -2.35 -2.89 -0.19", "Sc 1.24 3.39 0.77 → 1.22 3.37 0.74", "O -0.13 4.35 -0.51 → -0.15 4.37 -0.51", "Sc -0.85 0.95 -4.13 → -0.85 0.92 -4.13", "Sc -3.66 -1.61 0.89 → -3.64 -1.49 0.78", "Sc -3.63 -1.49 -4.11 → -3.63 -1.51 -4.16"]}, "run_times": ["r²SCAN single point, in the DFT code, 2 runs (81 atoms): 9 to 11 s each on 16 vCPUs (AMD EPYC).", "HSE06 single point, in the DFT code, 2 runs (81 atoms): 44 s each on 16 vCPUs (AMD EPYC).", "RPA+ single point on r²SCAN's orbitals, in the DFT code, 2 runs (81 atoms): 963 to 1,049 s each on 32 vCPUs (AMD EPYC).", "RPA+ single point on HSE06's orbitals, in the DFT code, 2 runs (81 atoms): 1,022 to 1,084 s each on 32 vCPUs (AMD EPYC).", "CCSD(T) within RPA+ single point on HSE06's orbitals, in the DFT code, 2 runs (81 atoms): 3,300 to 3,738 s each on 32 vCPUs (AMD EPYC)."]}